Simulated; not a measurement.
{"formula": "Sc2HfNbO", "space_group": "P4/mmm", "property": "electric field gradients and quadrupole couplings", "method": {"name": "r²SCAN", "program": "dft", "known_error": "In our tests on 74 crystals, 83 quadrupole couplings of various elements lay typically 10% from the measured ones, and within 25% four times in five, though small ones can be far off."}, "notes": ["The gradients are for atoms at rest. Vzz is the tensor's principal value of largest size. A coupling is the size of eQVzz/h, for the isotope's tabulated quadrupole moment Q (Stone, IAEA, INDC(NDS)-0833, 2021).", "Spin–orbit coupling is left out, which can move the gradients at and beside Hf. In our tests it moved some heavy elements' by next to nothing, and Bi's in Bi₂Se₃ by over half."], "caution": "Some of these results are doubtful; see the notes after them.", "values": {"sites": {"Sc": {"Vzz_1e21_V_per_m2": 1.75, "asymmetry": 0.57, "isotope": "45Sc", "quadrupole_coupling_size_MHz": 9.31, "highest_NQR_line_MHz": 1.93}, "Hf": {"Vzz_1e21_V_per_m2": 1.41, "asymmetry": 0.0, "isotope": "177Hf", "quadrupole_coupling_size_MHz": 115, "highest_NQR_line_MHz": 24.6}, "Nb": {"Vzz_1e21_V_per_m2": 1.43, "asymmetry": 0.0, "Vzz_axis": "along c", "isotope": "93Nb", "quadrupole_coupling_size_MHz": 11.0, "highest_NQR_line_MHz": 1.84}, "O": {"Vzz_1e21_V_per_m2": 2.13, "asymmetry": 0.0, "isotope": "17O", "quadrupole_coupling_size_MHz": 1.32, "highest_NQR_line_MHz": 0.396}}}, "structure": {"cell": {"a": 4.359, "c": 4.541}, "sites": [["Sc", "2e", 0, 0.5, 0.5], ["Hf", "1a", 0, 0, 0], ["Nb", "1c", 0.5, 0.5, 0], ["O", "1b", 0, 0, 0.5]], "relaxed_in": "r²SCAN", "starting_structure": "a calculated one from the Alexandria database"}, "ground_state": {"method": "r²SCAN", "program": "dft", "energy_above_hull_meV_per_atom": 121, "magnetic_order": "none"}, "notes_on_the_results": {"notes": ["At Nb, a coarser mesh of k-points changes the gradient by 14%.", "By Löwdin's projections, Nb's d orbitals hold 4.52 electrons, and dxy + dx²−y² − (dxz + dyz)/2 − dz² is +0.01, with z along the axis of Vzz. These counts move charge from anions to cations, so they compare only between sites with like neighbours, and to about 0.03 electron. A positive imbalance makes Vzz more positive, but uneven p orbitals, which aren't counted, often outweigh it.", "At Sc, Hf and O, a coarser mesh of k-points may change the gradient by up to a quarter, or by 0.04 × 10²¹ V/m² where it is small."]}, "run_times": {"this_property": ["r²SCAN single point with electric field gradients, 2 runs (5 atoms): 23 s (2,178 k-points) and 28 s (4,394 k-points) on 4 vCPUs (Intel Xeon).", "r²SCAN single point (5 atoms, 1,008 k-points): 14 s on 4 vCPUs (Intel Xeon).", "Together these used 4.3 vCPU-minutes."]}}